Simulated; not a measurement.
{"formula": "Cs4CuGe2O7", "space_group": "P-1", "property": "band gap", "method": {"name": "HSE06, without phonons or spin–orbit coupling", "program": "dft", "known_error": "In our tests on nine magnetic oxides of copper, HSE06's gap was always wider than the measured one, by 1.4 eV on average."}, "notes": ["Whether the gap is direct is judged in the zone of the magnetic cell, which is twice as large as the crystal's primitive cell and folds its bands.", "Excitations within a partly filled d shell can absorb light far below this gap.", "The remaining notes are on the crystal's structure and ground state.", "r²SCAN can choose the wrong magnetic order, or give one to a crystal that really has none."], "caution": "The crystal's structure or ground state is in some doubt; see the notes after the results.", "values": {"band_gap_eV": 3.86, "gap_type": "indirect", "least_direct_gap_eV": 3.89, "sizes_of_the_largest_moments_within_atomic_spheres_μB": {"Cu": 0.7}}, "structure": {"cell": {"a": 6.595, "b": 7.638, "c": 7.685, "alpha": 115.57, "beta": 108.64, "gamma": 99.79}, "sites": [["Cs", "2i", 0.1797, 0.7725, 0.4072], ["Cs", "2i", 0.4517, 0.7292, 0.9599], ["Cu", "1a", 0, 0, 0], ["Ge", "2i", 0.2756, 0.2707, 0.4161], ["O", "1h", 0.5, 0.5, 0.5], ["O", "2i", 0.0086, 0.2499, 0.2418], ["O", "2i", 0.2961, 0.2621, 0.6406], ["O", "2i", 0.2995, 0.0545, 0.2166]], "relaxed_in": "r²SCAN", "starting_structure": "a calculated one from the Open Quantum Materials Database"}, "ground_state": {"method": "r²SCAN", "program": "dft", "energy_above_hull_meV_per_atom": 11, "band_gap_eV": 1.71, "magnetic_order": "antiferromagnetic", "kind_of_order_is_decided_in_this_method": false}, "notes_on_the_results": {"notes": ["The remaining notes are on the crystal's structure and ground state.", "The magnetic order is undecided, since the lowest states are too close to rank with confidence.", "The gap depends on the order: in r²SCAN and on the same k-points, another state, with a net moment of 1.0 μB per formula unit, has a gap that is 0.11 eV narrower."]}, "run_times": {"this_property": ["HSE06 single point with band energies (28 atoms, 18 k-points, bands at 6 k-points, spin-polarised): 41 s on 32 vCPUs (AMD EPYC)."]}}